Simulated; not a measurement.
{"formula": "ScVF6", "space_group": "Fm-3m", "property": "phonon spectrum", "method": {"name": "harmonic phonons by finite displacements in r²SCAN+U", "program": "Our DFT code for the forces and phonopy 4.13 for the interpolation, with our own scripts for the force constants and sums", "known_error": "In our tests of r²SCAN, 11 of 136 crystals with a measured structure had an imaginary mode, and in 7 crystals whose lowest mode was at 20i to 73i cm⁻¹, VASP's lay within 9 cm⁻¹ of it."}, "notes": ["The force constants are from frozen waves at 6 distinct wavevectors, on a superlattice that is at least 11 Å across.", "Its magnetic state has less symmetry than its space group, as has any distortion that comes with it, which can split modes, and where it makes two kinds of one named point, the softer is listed.", "The LO–TO splitting is from Born charges and ε∞ found by perturbation theory in our DFT code with PBEsol+U, on the crystal as relaxed in PBEsol+U, with a U of 2.4 eV on V, so the longitudinal modes and the highest frequency are less sure than the rest.", "The optical frequencies at Γ are without the shift of the longitudinal modes.", "The zone's boundary is listed only where a wave doubles the cell.", "The dispersion's lines are in the reciprocal axes of the conventional cell, and run from Γ up to the wave that doubles the primitive cell. A point with * is interpolated, which is least sure for the lowest branches, and can make a real mode imaginary. At ζ = 0 the longitudinal modes have their shift for that direction. The moments make some equivalent directions unlike. Each line is only one of those, and its indices don't say which.", "A negative frequency is an imaginary one.", "The remaining notes are on the crystal's structure and ground state.", "In our tests on five chlorides and bromides, the gap in r²SCAN with a U was up to 1.5 eV too narrow. We have tested no fluoride, whose gap may be several eV too narrow.", "r²SCAN+U can choose the wrong magnetic order, or give one to a crystal that really has none."], "caution": "Some of these results are doubtful; see the notes after them.", "structure": {"cell": {"a": 7.9}, "sites": [["Sc", "4a", 0, 0, 0], ["V", "4b", 0.5, 0.5, 0.5], ["F", "24e", 0.2547, 0, 0]], "relaxed_in": "r²SCAN+U (U = 1 eV on V)", "starting_structure": "a calculated one, made by putting other elements into a structure from the Materials Project or the Crystallography Open Database and relaxing it with the learned potential PET-OMat"}, "values": {"has_imaginary_modes": true, "most_imaginary_frequency_cm-1": -36, "most_imaginary_at": "Γ", "highest_frequency_cm-1": 689, "optical_frequencies_at_gamma_cm-1": [-36, -32, -32, 154, 154, 182, 221, 235, 235, 251, 251, 252, 391, 396, 396, 400, 400, 496, 501, 501, 662], "highest_longitudinal_frequency_at_gamma_cm-1": 689, "frequencies_at_zone_boundary_cm-1": {"X": [-33, 69, 77, 132, 162, 163, 164, 171, 184, 184, 190, 190, 210, 212, 256, 377, 412, 417, 446, 495, 501, 502, 588, 636], "L": [90, 92, 92, 119, 124, 127, 196, 204, 204, 205, 209, 218, 290, 290, 298, 313, 330, 340, 376, 379, 507, 512, 677, 679]}, "dispersion_cm-1": {"(ζ, 0, 0)": {"ζ = 0": [-36, -32, -32, 0, 0, 0, 154, 154, 182, 226, 235, 251, 251, 252, 272, 392, 396, 396, 400, 403, 498, 501, 662, 688], "ζ = 1/4*": [-33, 26, 29, 35, 36, 96, 154, 157, 182, 225, 233, 246, 246, 252, 288, 360, 393, 397, 403, 411, 498, 501, 663, 682], "ζ = 1/2*": [-33, 51, 54, 86, 91, 155, 157, 163, 182, 220, 226, 230, 232, 254, 285, 340, 386, 404, 410, 432, 497, 501, 657, 663], "ζ = 3/4*": [-33, 65, 71, 131, 135, 161, 170, 172, 182, 197, 206, 211, 217, 217, 256, 379, 407, 414, 416, 469, 497, 501, 621, 646], "ζ = 1": [-33, 69, 77, 132, 162, 163, 164, 171, 184, 184, 190, 190, 210, 212, 256, 377, 412, 417, 446, 495, 501, 502, 588, 636]}, "(ζ, ζ, 0)": {"ζ = 0": [-36, -32, -32, 0, 0, 0, 154, 155, 182, 221, 235, 251, 251, 252, 275, 391, 396, 396, 400, 404, 496, 501, 662, 688], "ζ = 1/4*": [31, 38, 47, 55, 90, 110, 149, 161, 186, 227, 240, 242, 246, 248, 292, 355, 369, 394, 402, 403, 498, 504, 665, 684], "ζ = 1/2*": [83, 84, 92, 95, 122, 148, 164, 171, 205, 211, 219, 231, 234, 282, 304, 305, 343, 378, 414, 415, 498, 509, 660, 669], "ζ = 3/4*": [54, 106, 116, 126, 132, 139, 164, 173, 187, 197, 205, 212, 222, 238, 244, 367, 387, 396, 435, 458, 498, 504, 627, 648], "ζ = 1": [-33, 69, 77, 132, 162, 163, 164, 171, 184, 184, 190, 190, 210, 212, 256, 377, 412, 417, 446, 495, 501, 502, 588, 636]}, "(ζ, ζ, ζ)": {"ζ = 0": [-36, -32, -32, 0, 0, 0, 154, 154, 182, 223, 235, 251, 251, 252, 274, 391, 396, 396, 400, 404, 497, 501, 662, 688], "ζ = 1/8*": [-12, 4, 13, 51, 51, 64, 152, 158, 183, 225, 237, 249, 249, 249, 278, 379, 384, 396, 399, 401, 498, 503, 664, 687], "ζ = 1/4*": [50, 56, 57, 93, 93, 121, 145, 167, 186, 236, 240, 240, 242, 248, 291, 356, 363, 381, 391, 393, 502, 506, 668, 685], "ζ = 3/8*": [78, 81, 82, 115, 118, 134, 167, 183, 194, 224, 227, 228, 260, 268, 310, 328, 336, 360, 381, 383, 505, 510, 673, 682], "ζ = 1/2": [90, 92, 92, 119, 124, 127, 196, 204, 204, 205, 209, 218, 290, 290, 298, 313, 330, 340, 376, 379, 507, 512, 677, 679]}}, "density_of_states": {"bin_width_cm-1": 40, "percent_of_modes": [1, 5, 11, 10, 12, 15, 6, 3, 3, 9, 7, 1, 8, 0, 0, 1, 7, 0], "percent_imaginary": 0.5}, "mean_frequency_cm-1": null, "zero_point_energy_meV_per_atom": null, "vibrational_entropy_J_per_K_mol_atoms": null, "isochoric_heat_capacity_J_per_K_mol_atoms": null}, "ground_state": {"method": "r²SCAN+U", "program": "our DFT code", "energy_above_hull_meV_per_atom": 6, "magnetic_order": "antiferromagnetic"}, "notes_on_the_results": {"notes": ["There are imaginary modes at 3 of the 6 wavevectors that were calculated. The lowest calculated mode is 36i cm⁻¹ at Γ. It has 100% of its kinetic energy on F. F moves furthest. So the crystal would distort at 0 K, unless zero-point motion prevents it. Heat can make such a structure stable, which harmonic phonons can't show.", "The sums over the modes don't count as values, since they need every mode to be real. With every imaginary mode, which is 0.5% of all, taken as a real one of the same size, the sums over the zone give a mean frequency of 283 cm⁻¹, a zero-point energy of 52.7 meV per atom, and at 298 K an entropy of 24.7 and a heat capacity of 20.8 J/(K·mol of atoms). The lowest gap in the spectrum runs from 512 to 588 cm⁻¹.", "The forces are those of its calculated antiferromagnetic order at 0 K.", "Its d or f orbitals are ordered, and how its modes split depends on which of their states the search found."]}, "run_times": {"this_property": ["Our DFT code, r²SCAN+U single point, 69 runs (spin-polarised): from 14 s (16 atoms, 108 k-points) to 3.6 min (32 atoms, 54 k-points) on 16 vCPUs (AMD EPYC), summing to 82 min.", "Our DFT code, PBEsol+U single point, 4 runs (16 atoms, spin-polarised): from 8 s (24 k-points, light settings) to 16 s (32 k-points) on 4 vCPUs (AMD EPYC), summing to 45 s.", "Our DFT code, PBEsol+U search for the lowest filling of the orbitals, 2 runs (16 atoms, 15 k-points, spin-polarised, light settings): 9 to 55 s each on 4 vCPUs (AMD EPYC).", "Our DFT code, PBEsol+U relaxation, 2 runs (16 atoms, spin-polarised): 21 s (192 k-points, 2 steps) and 31 s (32 k-points, 16 steps) on 16 vCPUs (AMD EPYC).", "Our DFT code, PBEsol+U single point with band energies, 2 runs (16 atoms, 192 k-points, spin-polarised): 15 s (bands at 24 k-points) and 18 s (bands at 73 k-points) on 16 vCPUs (AMD EPYC).", "Our DFT code, PBEsol+U DFPT permittivity and Born charges with their ground state (16 atoms, 64 k-points, further k-points of its own for the field's response, spin-polarised): 83 s on 16 vCPUs (AMD EPYC).", "phonopy, phonon spectrum and thermal properties from given force constants (8 atoms): 2 s on 4 vCPUs (Intel Xeon).", "phonopy, phonon density of states from given force constants (8 atoms): 2 s on 4 vCPUs (Intel Xeon).", "phonopy, phonon dispersion from given force constants (8 atoms): 1 s on 4 vCPUs (Intel Xeon).", "Together these used 23 vCPU-hours."]}}